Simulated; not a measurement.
{"formula": "CuAl2", "space_group": "I4/mcm", "property": "relaxed structure and ground state", "method": {"name": "r²SCAN0", "program": "dft", "in_general": "The crystal is relaxed with density functional theory in a plane-wave PAW code, using r²SCAN0, a hybrid of r²SCAN with a quarter of exact exchange, with spin. DFT starts from a learned potential's guess (PET-MAD or PET-OMat) where that lies near the starting structure, and from the starting structure too where the guess goes far. A few collinear magnetic orders are tried wherever a moment survives, and the relaxation keeps the starting symmetry unless such an order lowers it. All this is at 0 K, for perfectly ordered crystals, without zero-point energy, spin–orbit coupling, a Hubbard U or long-range dispersion forces. Here r²SCAN relaxes each crystal first and searches its magnetic orders. r²SCAN0 then relaxes it again on a coarser k-mesh, and its energy is corrected to the usual mesh by the change that r²SCAN shows between the two. In HSE06, where we tested it, that leaves an error of about 2 meV per atom in an insulator, and up to 20 in a metal. Where both functionals give a crystal no moments and a gap of over 0.15 eV, and r²SCAN shows that the coarser mesh displaces its structure, that is corrected in the same way."}, "notes": ["r²SCAN0 began from r²SCAN's result, and ran on a coarser k-mesh. Its energy is corrected to the usual mesh by the change that r²SCAN shows between the two, which in a metal leaves it uncertain by 5 to 20 meV per atom."], "values": {"volume_Å3_per_atom": 14.38, "density_g_per_cm3": 4.52, "formation_energy_eV_per_atom": -0.167, "band_gap_eV": 0.0, "magnetic_order": "none"}, "structure": {"cell": {"a": 6.038, "c": 4.732}, "sites": [["Cu", "4a", 0, 0, 0.25], ["Al", "8h", 0.1595, 0.6595, 0]], "relaxed_in": "r²SCAN0", "starting_structure": "a measured one from the Crystallography Open Database", "before_relaxation": {"space_group": "I4/mcm", "cell": {"a": 6.067, "c": 4.877}, "sites": [["Cu", "4a", 0, 0, 0.25], ["Al", "8h", 0.1581, 0.6581, 0]]}}, "measured": ["Measured at an unlisted temperature: a = 6.067 Å and c = 4.877 Å (Meetsma et al., Journal of Solid State Chemistry, 1989; COD 9012196). The relaxed volume is 3.9% smaller. In the measured cell, the relaxed fractional coordinates put every atom within 0.02 Å of its measured place."], "notes_on_the_results": {"notes": ["Relaxed CuAl₂: space group I4/mcm, 6 atoms in the primitive cell, 14.38 Å³ per atom, 4.52 g/cm³", "Neighbours: Cu has 2 Cu at 2.37 Å and 8 Al at 2.56 Å. Al has 4 Cu at 2.56 Å and 7 Al (1 at 2.72, 2 at 2.83 and 4 at 3.05 Å).", "Formation energy: −0.167 eV per atom, from fcc Cu (space group Fm-3m) and fcc Al (space group Fm-3m).", "Magnetism: no moments. No lower state with moments came from a search in r²SCAN.", "r²SCAN had relaxed the crystal to 14.40 Å³ per atom.", "Band gap (r²SCAN0): none, so it is a metal."]}, "run_times": {"this_calculation": ["r²SCAN single point, 7 runs (6 atoms): from 3 s (5×5×5 k-mesh) to 10 s (11×11×11 k-mesh) on 4 vCPUs (Intel Xeon), summing to 47 s.", "r²SCAN relaxation (6 atoms, 8×8×8 k-mesh, 6 steps): 8 s on 4 vCPUs (Intel Xeon).", "r²SCAN relaxation (6 atoms, 11×11×11 k-mesh, 7 steps): 7 s on 16 vCPUs (Intel Xeon).", "r²SCAN0 relaxation (6 atoms, 5×5×5 k-mesh, 5 steps): 42 s on 16 vCPUs (AMD EPYC).", "Together these used 17 vCPU-minutes."]}}